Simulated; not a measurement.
{"formula": "DyRuGa3", "space_group": "Pm-3m", "property": "optical response and colour of a metal", "method": {"name": "r²SCAN", "program": "our DFT code", "known_error": "In our tests on 21 metals, its reflectance near 633 nm missed the measured one by 4 percentage points in the median, but by 19 to 28 in copper, TiN and AuAl₂, and in an earlier test by 38 in VN."}, "notes": ["The spectrum is that of independent particles, without local fields or spin–orbit coupling. The free electrons' damping isn't calculated, but taken as 0.1 eV. The transitions between bands are smeared by 0.1 eV, and their lifetimes, which would smooth peaks and dips, are left out.", "A reflectance is a flat surface's at normal incidence, and the colour is that of its mirror reflection in daylight. They and ε are means over polarisations. The film is free-standing and has that mean ε, and the sunlight is AM1.5G. The sphere is far smaller than the wavelength, and a value for a range is a mean over photon energy.", "The 4f electrons of Dy are held in the core, so every transition from or to them is missing.", "The lowest plasmon is taken as the first energy at which ε₁ rises through zero with an ε₂ under 2, or under 5 if that zero is sharp. The strongest peak of energy loss can lie far higher. Over 8 eV ε₁ often grazes zero, so the plasmon can be many eV wide, and another zero could have counted. Its energy hasn't been tested against measurement.", "The remaining notes are on the crystal's structure and ground state.", "Dy is calculated as trivalent, with its 4f electrons held in the core, so their moment and levels are left out. Its PAW file is pslibrary's, regenerated with an added f projector that was set by agreement with VASP."], "structure": {"cell": {"a": 6.374}, "sites": [["Dy", "3c", 0, 0.5, 0.5], ["Ru", "3d", 0.5, 0, 0], ["Ga", "1b", 0.5, 0.5, 0.5], ["Ga", "8g", 0.21, 0.21, 0.21]], "relaxed_in": "r²SCAN", "starting_structure": "a calculated one from the Materials Project"}, "values": {"unscreened_plasma_energy_of_free_electrons_eV": 3.52, "lowest_plasmon_eV": 16.1, "interband_onset_eV": null, "reflectance_percent": {"450 nm": 50, "550 nm": 54, "633 nm": 55, "650 nm": 56}, "permittivity_at_633_nm": {"ε1": 2.3, "ε2": 24}, "interband_ε2": {"0.5 eV": 43, "0.75 eV": 24, "1 eV": 17, "1.25 eV": 18, "1.5 eV": 24, "2 eV": 22, "3 eV": 15, "5 eV": 10}, "colour_CIELAB": {"L*": 78, "a*": -2, "b*": 3, "C*": 4}, "sunlight_absorbed_by_an_opaque_piece_percent": 46, "daylight_through_a_10_nm_film_percent": 20, "absorption_of_a_small_sphere_in_water_um2_per_um3": {"400 to 700 nm": 13, "700 to 1350 nm": 4.5}, "mean_interband_ε2_from_800_to_2500_nm": 23}, "ground_state": {"method": "r²SCAN", "program": "our DFT code", "energy_above_hull_meV_per_atom": 3, "magnetic_order_without_4f_moments": "none"}, "notes_on_the_results": {"notes": ["The mean ε₁ first rises through zero at 0.93 eV, but with an ε₂ of 19 that is too damped to count as a plasmon. The lowest zero that is sharp, or has little loss, is the plasmon at 16.10 eV.", "Up to 8 eV, the mean ε₂ of the transitions between bands has a local peak of 30 at 1.7 eV. It is already over 1 at 0.3 eV, the lowest energy that is looked at, so no onset is given. A clear window, in which it stays under 1 just above the plasmon, is looked for only where the plasmon lies under 5 eV.", "The absorption of a small sphere of it in water has no strong, clear peak between 0.5 and 5 eV, but rises to 51 μm² per μm³ by 5 eV. The sphere's plasmon needs ε₁ near −3.5 and a small ε₂."]}, "run_times": {"this_property": ["Our DFT code, r²SCAN single point with independent-particle optics (15 atoms, 256 k-points, 107 empty bands): 15 min on 4 vCPUs (AMD EPYC)."]}}